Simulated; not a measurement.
{"material": "amorphous Si₅₀H₃₃N₁₇ at 1.855 g/cm³", "family": "covalent amorphous films", "design": {"base": "Si", "second": "N", "second_percent": 17, "third": "H", "third_percent": 33, "fourth": null, "fourth_percent": 0, "packing": 80}, "nominal_atomic_percent": {"H": 33.0, "N": 17.0, "Si": 50.0}, "method": "One cell of this glass, which learned potentials quenched from the melt and DFT then relaxed. One cell's values scatter about the glass's. Springs hindered gas molecules from forming while it was hot, and where there is Si they also hinder any O from bonding to C or H. The density is an input. So fast a quench leaves far more dangling bonds than a real film has, and the composition may really crystallise or unmix. VASP then calculated the cells in r²SCAN+rVV10 at one k-point, without spin. A learned potential proposes how the ions follow a strain or a field, and directions in which it slides are pinned. That can leave one cell's modulus a fifth too high. The moduli are Voigt's averages, an upper bound. Neighbours are counted within 0.4 Å of the sum of their covalent radii but not across four-membered rings, and their means are over the atoms other than hydrogen. The mean bond length averages each kind of bond's median, and leaves out bonds to hydrogen. The formation energy is from the elements' crystals and molecules, with no correction. The electrons' responses are plain r²SCAN's. The spectrum is of independent electrons on a finer mesh, with the empty bands raised by HSE06's shift. The index is at 633 nm, from ε∞ in a finite field, with that spectrum's dispersion.", "check_against_measurements": {"summary": "Against measurements on deposited films, at their measured densities, this method's mean error, and its root-mean-square error in a change, were: Young's modulus 15% high and 31% (9 cases, and 4 with no value); index 31% high and 76% (10 cases, and 7 with no value); dielectric constant κ 4% low and 23% (13 cases, and 1 with no value). Over amorphous materials of all sorts, they were 1% high and 2% for 50 bond lengths, and 1% high and 13% for 53 coordination numbers. The index did no better than predicting no change. No formation energy or thermal conductivity was compared.", "properties": {"Young's modulus": {"bar": "missed, with an error in a change of 31%, against a bar of 22% and 143% for predicting no change", "least_change_taken_as_resolved": "37%"}, "dielectric constant κ": {"bar": "missed, with an error in a change of 23%, against a bar of 15% and 40% for predicting no change", "least_change_taken_as_resolved": "27%"}, "mean bond length": {"bar": "missed, with an error in a change of 2.7% among films, against a bar of 2% and 22% for predicting no change", "least_change_taken_as_resolved": "4%"}, "mean coordination number": {"bar": "missed, with an error in a change of 13% (15% among films), against a bar of 10% and 69% for predicting no change", "least_change_taken_as_resolved": "17%"}}, "failed": {"refractive index": "an error in a change of 76%, against a bar of 3.5% and 18% for predicting no change"}}, "atoms_in_the_cell": {"H": 44, "N": 22, "Si": 66}, "density_g_per_cm3": 1.855, "youngs_modulus_gpa": 55.608, "mean_coordination": 3.727, "mean_bond_length_angstrom": 2.129, "formation_energy_ev_per_atom": -0.168, "pressure_gpa": 0.497, "bulk_modulus_gpa": 37.217, "shear_modulus_gpa": 22.226, "hse06_gap_between_levels_at_gamma_ev": 0.905, "failures": ["It gave no response to a field. Its ε∞ was very uneven or far too large, as a level in the gap can make it, and is left out."], "structure_from_the_learned_potential": {"cubic_cell_side_angstrom": 12.546, "positions_angstrom": {"H": [[4.86, 9.632, 11.185], [2.369, 1.104, 6.57], [11.431, 5.81, 11.789], [10.013, 3.908, 1.636], [1.437, 10.563, 8.033], [4.263, 1.428, 5.907], [6.819, 4.208, 11.02], [10.637, 8.952, 6.431], [3.42, 6.395, 11.342], [11.006, 3.006, 11.196], [10.777, 9.57, 8.724], [6.486, 4.53, 0.06], [3.205, 2.332, 8.519], [7.214, 1.882, 11.899], [9.997, 1.089, 11.345], [3.869, 12.47, 7.137], [0.078, 8.632, 5.31], [11.446, 11.11, 11.847], [11.912, 2.759, 9.811], [8.084, 1.1, 8.596], [1.654, 0.695, 10.168], [12.267, 3.728, 6.265], [0.222, 0.836, 7.581], [6.019, 7.926, 10.039], [9.487, 0.328, 8.962], [10.064, 8.547, 10.497], [8.89, 6.888, 0.563], [1.66, 5.443, 1.21], [10.284, 6.23, 9.367], [12.339, 10.671, 5.883], [5.241, 9.542, 2.29], [8.591, 1.415, 1.896], [6.807, 6.381, 11.642], [10.503, 4.088, 7.011], [6.889, 5.298, 9.709], [10.087, 1.177, 7.09], [6.426, 9.411, 0.47], [4.715, 7.546, 12.048], [3.117, 3.424, 6.023], [9.017, 7.396, 10.988], [0.728, 11.467, 10.133], [3.074, 8.983, 7.555], [5.199, 9.678, 8.679], [10.967, 10.137, 4.301]], "N": [[9.836, 0.601, 12.225], [3.479, 3.93, 10.701], [1.812, 1.605, 10.59], [4.353, 11.583, 7.222], [10.907, 11.731, 1.802], [7.042, 0.881, 11.816], [6.36, 3.864, 11.852], [8.268, 11.017, 11.068], [11.761, 2.49, 10.771], [4.681, 12.044, 12.123], [9.479, 9.482, 0.72], [3.288, 11.059, 9.846], [4.768, 1.866, 10.62], [11.966, 5.684, 0.094], [8.038, 11.655, 1.241], [9.088, 8.368, 10.711], [5.938, 11.958, 9.641], [7.738, 1.445, 2.445], [8.516, 0.434, 9.224], [6.942, 8.846, 12.357], [1.031, 3.239, 0.27], [0.168, 0.658, 0.199]], "Si": [[9.776, 5.251, 6.445], [2.706, 8.523, 3.663], [4.173, 2.49, 1.301], [5.597, 0.436, 11.0], [4.42, 5.227, 3.871], [2.64, 10.752, 4.321], [4.648, 6.281, 1.707], [8.346, 11.49, 5.555], [3.226, 2.37, 9.993], [12.422, 6.104, 3.383], [10.254, 5.793, 4.237], [2.486, 9.957, 0.633], [7.941, 10.239, 7.504], [3.854, 10.677, 11.472], [11.89, 7.025, 1.227], [2.513, 5.349, 10.82], [1.604, 6.555, 9.037], [0.894, 8.394, 10.285], [10.675, 1.889, 4.11], [9.426, 10.788, 1.876], [5.514, 7.06, 7.326], [11.777, 0.005, 3.1], [1.012, 0.642, 1.764], [0.508, 11.595, 4.966], [0.927, 0.941, 6.272], [9.025, 7.757, 3.63], [7.532, 2.896, 3.369], [4.694, 11.052, 8.818], [0.982, 4.936, 12.535], [6.075, 7.654, 11.5], [4.677, 0.151, 1.197], [6.83, 7.868, 4.424], [9.637, 3.82, 3.078], [12.53, 2.757, 5.17], [8.307, 12.349, 12.196], [9.313, 1.06, 5.818], [2.797, 11.681, 2.174], [7.421, 2.409, 5.724], [9.875, 8.956, 7.708], [0.907, 8.373, 0.061], [9.668, 7.871, 1.372], [5.005, 8.231, 3.0], [5.422, 1.524, 4.978], [9.45, 6.727, 8.229], [9.507, 10.021, 4.08], [2.786, 7.753, 1.454], [6.849, 12.508, 2.198], [0.968, 7.521, 4.889], [7.234, 5.887, 8.398], [7.556, 4.559, 6.481], [5.227, 3.154, 3.249], [6.295, 11.94, 4.438], [0.563, 2.0, 11.718], [7.63, 11.523, 9.506], [8.437, 9.483, 11.852], [2.673, 4.62, 5.259], [11.257, 12.281, 0.182], [4.774, 3.254, 11.692], [3.328, 7.541, 7.824], [6.241, 9.057, 6.378], [4.664, 10.76, 5.715], [1.765, 6.274, 6.659], [1.868, 2.797, 1.745], [1.659, 10.489, 9.498], [1.11, 4.056, 3.622], [6.04, 5.91, 5.355]]}}, "structure_relaxed_by_dft": {"cubic_cell_side_angstrom": 12.546, "positions_angstrom": {"H": [[4.828, 9.558, 11.218], [2.371, 1.176, 6.578], [11.29, 5.722, 11.879], [10.022, 3.913, 1.646], [1.444, 10.675, 8.007], [4.209, 1.407, 5.848], [6.805, 4.205, 11.014], [10.577, 8.888, 6.418], [3.323, 6.406, 11.331], [10.973, 2.975, 11.134], [10.796, 9.545, 8.689], [6.448, 4.575, 0.053], [3.162, 2.253, 8.517], [7.201, 1.882, 11.934], [9.995, 1.037, 11.343], [3.836, 12.539, 7.159], [0.085, 8.684, 5.297], [11.472, 11.071, 11.916], [11.88, 2.599, 9.764], [8.128, 1.062, 8.563], [1.705, 0.607, 10.316], [12.264, 3.808, 6.252], [0.228, 0.884, 7.592], [6.365, 7.943, 9.868], [9.514, 0.275, 8.968], [10.146, 8.654, 10.483], [9.001, 6.875, 0.573], [1.648, 5.509, 1.144], [10.258, 6.185, 9.394], [12.318, 10.729, 5.939], [5.227, 9.555, 2.241], [8.615, 1.394, 1.951], [7.188, 6.344, 11.437], [10.431, 4.025, 6.992], [6.739, 5.206, 9.638], [10.094, 1.188, 7.105], [6.409, 9.203, 0.451], [4.927, 7.207, 11.645], [3.183, 3.459, 6.039], [9.186, 7.426, 11.003], [0.724, 11.442, 10.175], [3.023, 8.995, 7.605], [5.187, 9.701, 8.618], [10.976, 10.15, 4.322]], "N": [[9.84, 0.57, 12.238], [3.434, 3.912, 10.689], [1.829, 1.556, 10.666], [4.31, 11.641, 7.231], [10.875, 11.747, 1.853], [7.042, 0.882, 11.815], [6.302, 3.913, 11.844], [8.252, 11.009, 11.098], [11.797, 2.522, 10.766], [4.687, 12.03, 12.132], [9.458, 9.501, 0.775], [3.3, 11.058, 9.861], [4.754, 1.865, 10.632], [11.928, 5.682, 0.12], [8.018, 11.664, 1.273], [9.197, 8.405, 10.744], [5.941, 11.951, 9.651], [7.734, 1.448, 2.458], [8.54, 0.406, 9.22], [6.985, 8.742, 12.303], [0.981, 3.246, 0.299], [0.147, 0.668, 0.243]], "Si": [[9.752, 5.231, 6.445], [2.724, 8.566, 3.705], [4.144, 2.494, 1.295], [5.594, 0.438, 11.006], [4.42, 5.266, 3.82], [2.607, 10.803, 4.327], [4.585, 6.311, 1.649], [8.338, 11.481, 5.6], [3.208, 2.333, 9.995], [12.438, 6.12, 3.402], [10.261, 5.81, 4.252], [2.448, 10.003, 0.643], [7.918, 10.201, 7.542], [3.875, 10.659, 11.486], [11.937, 7.029, 1.238], [2.456, 5.321, 10.82], [1.531, 6.464, 8.99], [1.07, 8.379, 10.243], [10.641, 1.917, 4.138], [9.391, 10.802, 1.933], [5.492, 7.072, 7.314], [11.746, 0.04, 3.146], [0.985, 0.663, 1.816], [0.473, 11.643, 4.996], [0.929, 0.999, 6.276], [9.024, 7.769, 3.644], [7.522, 2.899, 3.387], [4.693, 11.079, 8.802], [0.93, 4.926, 12.522], [6.318, 7.534, 11.301], [4.673, 0.166, 1.205], [6.811, 7.924, 4.413], [9.622, 3.844, 3.085], [12.5, 2.801, 5.183], [8.295, 12.347, 12.226], [9.289, 1.066, 5.852], [2.768, 11.728, 2.181], [7.389, 2.41, 5.738], [9.854, 8.899, 7.721], [0.82, 8.505, 12.53], [9.715, 7.897, 1.4], [4.992, 8.257, 2.979], [5.4, 1.537, 4.966], [9.409, 6.676, 8.259], [9.507, 10.017, 4.135], [2.765, 7.827, 1.48], [6.829, 12.523, 2.225], [0.97, 7.559, 4.893], [7.182, 5.844, 8.378], [7.52, 4.573, 6.44], [5.218, 3.168, 3.233], [6.304, 11.94, 4.455], [0.552, 1.993, 11.745], [7.633, 11.505, 9.528], [8.463, 9.48, 11.875], [2.716, 4.634, 5.251], [11.257, 12.265, 0.226], [4.737, 3.261, 11.7], [3.321, 7.56, 7.874], [6.179, 9.095, 6.388], [4.63, 10.825, 5.717], [1.804, 6.302, 6.635], [1.853, 2.811, 1.76], [1.68, 10.541, 9.467], [1.117, 4.07, 3.644], [6.017, 5.948, 5.313]]}}, "run_times": ["melt and quenches on learned NEPs in LAMMPS, and an anneal on PET-MAD-S 1.6, 6 runs (128 to 132 atoms): 5,037 to 5,230 s each on 4 vCPUs (AMD EPYC).", "r²SCAN+rVV10 relaxation in VASP, 6 runs (128 to 132 atoms): 377 to 1,442 s each on 16 vCPUs (AMD EPYC, Intel Xeon).", "r²SCAN response to a field in VASP, 4 runs (128 to 132 atoms): 1,192 to 3,266 s each on 16 vCPUs (AMD EPYC, Intel Xeon).", "r²SCAN+rVV10 force constants in VASP, 4 runs (128 to 132 atoms): 549 to 1,252 s each on 16 vCPUs (AMD EPYC, Intel Xeon).", "r²SCAN+rVV10 elastic constants in VASP, 6 runs (128 to 132 atoms): 939 to 1,664 s each on 16 vCPUs (AMD EPYC, Intel Xeon).", "HSE06 levels in VASP, 4 runs (128 to 132 atoms): 140 to 161 s each on 16 vCPUs (AMD EPYC).", "r²SCAN optical spectrum in VASP, 4 runs (128 to 132 atoms): 448 to 3,599 s each on 16 vCPUs (AMD EPYC, Intel Xeon).", "r²SCAN response to a field in VASP (again, by damped steps, as the Born charges had missed their sum rule) (128 atoms): 2,706 s on 16 vCPUs (Intel Xeon)."]}